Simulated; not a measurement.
{"formula": "Mn4CoAl5", "space_group": "P4/mmm", "property": "surface energy and work function", "of": {"face": "(0 0 1)", "terminations": ["Al, with Mn at 1.78 Å, Al at 3.57 Å, Mn at 5.34 Å and Al at 7.10 Å beneath it as cut", "Mn, with Al at 1.79 Å, Mn at 3.56 Å, Al at 5.32 Å and Co at 6.74 Å beneath it as cut"]}, "method": {"name": "r²SCAN on a slab", "program": "our DFT code", "known_error": "In our r²SCAN tests on four faces of Fe and Ni, work functions were 0.25 to 1.0 eV too low, and Fe's mean surface energy matched measurement; other magnets' are untested."}, "notes": ["The slab was started in the crystal's magnetic order, and no other was tried at the face.", "The surface stress is rough: in our test on one face of a metal, it went from 0.8 to 1.9 N/m with the mesh and the thickness.", "The moments are sizes, for each element's outermost atoms, however deep those lie. Each is within a sphere whose radius is about 0.4 of its atom's shortest bond, so a change in that bond at the face changes the value by that alone.", "The cut breaks 51.1 Mn–Al (2.66 Å) bonds per nm², for the two new faces together.", "The slab's two sides differ, so its energy and stress are their means, and any pair of numbers is in the order of the terminations.", "The slab is bare and stoichiometric. A learned potential (PET-OMat) chose its cut and starting positions, from which r²SCAN relaxed it, with its middle held. A reconstruction may have been missed, and no other thickness was tried.", "The remaining notes are on the crystal's structure and ground state.", "r²SCAN puts the magnetic metals Cr, Fe and Co too low in energy beside many of their compounds, so one that has been made can seem unstable, most of all where that element is among its competing phases.", "r²SCAN can give a metal moments that are too large, or that the real one lacks, and can choose the wrong order.", "r²SCAN's large moments on Mn made several metals' volumes over 5% too large in our tests."], "structure": {"cell": {"a": 2.798, "c": 17.055}, "sites": [["Mn", "2g", 0, 0, 0.1869], ["Mn", "2g", 0, 0, 0.3954], ["Co", "1a", 0, 0, 0], ["Al", "1d", 0.5, 0.5, 0.5], ["Al", "2h", 0.5, 0.5, 0.0834], ["Al", "2h", 0.5, 0.5, 0.2905]], "relaxed_in": "r²SCAN", "starting_structure": "a calculated one from the Alexandria database", "slab": {"atoms": 20, "thickness_A": 34.1, "surface_cell": {"a": 2.8, "b": 2.8, "gamma": 90.0}}}, "values": {"mean_surface_energy_J_per_m2": 1.99, "work_function_eV": [4.3, 3.74], "mean_tensile_surface_stress_averaged_over_directions_N_per_m": 0.0, "outer_atoms_move_out_from_slab_middle_A": [{"Al": -0.11}, {"Mn": -0.07}], "moment_within_spheres_of_topmost_atoms_μB": [{"Mn": 3.05, "Co": 0.46}, {"Mn": 3.81, "Co": 0.46}], "their_moment_within_spheres_in_the_crystal_μB": [{"Mn": 3.2, "Co": 0.48}, {"Mn": 3.2, "Co": 0.48}]}, "ground_state": {"method": "r²SCAN", "program": "our DFT code", "energy_above_hull_meV_per_atom": 9, "magnetic_order": "antiferromagnetic"}, "repeats": [{"of": "a slab", "report": ["VASP repeated this slab, with its atoms where our DFT code left them. Its figures, with our DFT code's in brackets, are: surface energy 1.99 J/m² (1.99 J/m²); surface stress 0.0 N/m (0.0 N/m); work function 4.31 and 3.73 eV (4.30 and 3.74 eV).", "Its runs were for 2 slabs together."]}], "notes_on_the_results": {"notes": ["Another cut of this face gives 1.94 J/m², as the mean of its two sides."]}, "run_times": {"this_property": ["The learned potential PET-OMat, first guess at the structure, which DFT may not use (20 atoms): 8 s on 4 vCPUs (AMD EPYC).", "The learned potential PET-OMat, screening and relaxations of candidate slabs, 4 runs: from 32 s (at most 96 atoms, 1 face) to 84 s (at most 152 atoms, 6 faces) on 16 vCPUs (Intel Xeon), summing to 3.9 min.", "Our DFT code, r²SCAN relaxation in a fixed cell, 4 runs (spin-polarised, cell with vacuum): from 34 s (20 atoms, 169 k-points, 4 steps) to 5.8 min (80 atoms, 26 k-points, 5 steps) on 16 vCPUs (AMD EPYC), summing to 10 min.", "Our DFT code, r²SCAN single point, 7 runs (spin-polarised): from 50 s (20 atoms, 400 k-points, cell with vacuum) to 4.5 min (100 atoms, 40 k-points, cell with vacuum) on 16 vCPUs (AMD EPYC), summing to 13 min.", "Together these used 7.3 vCPU-hours.", "These runs were for 4 cuts of its faces together."]}}